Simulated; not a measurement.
{"material": "amorphous Si₄₁B₃₄Ca₂₅ oxide", "nominal_atomic_percent": {"B": 13.18, "Ca": 9.69, "O": 61.24, "Si": 15.89}, "how_its_cells_were_made": "The learned potential PET-MAD-S 1.6 cooled 6 melts of about 101 atoms (starting temperature 3900 to 4300 K) at 110 to 120 K/ps, with its pressure corrected to DFT's, to 45% of their starting temperature, and then to 300 K in a few ps. VASP, in r²SCAN+rVV10 without spin, then relaxed each glass's atoms and volume at 0 K. Springs kept the hot anions from pairing. So fast a quench leaves more disorder than a real glass has, and the composition may really crystallise or unmix.", "caution": "Some of these results are doubtful; see the notes after them.", "cell": "Number 3 of 6. One cell's values scatter about the glass's.", "atoms_in_the_cell": {"B": 14, "Ca": 9, "O": 62, "Si": 16}, "structure": {"method": "A learned potential's quench, last relaxed in r²SCAN+rVV10 by our DFT code.", "cubic_cell_side_angstrom": 10.823, "positions_angstrom": {"B": [[0.61, 4.55, 1.54], [4.66, 1.32, 1.76], [9.54, 9.41, 7.63], [4.74, 10.31, 9.37], [2.91, 1.15, 9.21], [6.73, 0.25, 8.59], [4.63, 5.9, 8.74], [1.11, 5.71, 7.21], [2.84, 9.56, 8.03], [7.98, 9.13, 5.56], [8.91, 8.56, 10.06], [7.36, 3.98, 0.53], [7.47, 0.14, 3.74], [7.8, 1.71, 10.27]], "Ca": [[4.53, 5.41, 5.36], [5.1, 9.93, 5.83], [6.07, 9.35, 1.12], [10.73, 3.47, 9.52], [6.54, 7.92, 8.63], [3.08, 2.74, 4.44], [7.76, 6.55, 2.83], [1.46, 1.53, 1.58], [5.41, 2.21, 7.54]], "O": [[4.17, 9.66, 10.62], [10.47, 10.76, 1.36], [10.7, 1.53, 8.65], [0.93, 1.05, 6.21], [10.68, 10.43, 4.26], [1.68, 9.21, 0.89], [9.29, 3.92, 6.72], [2.58, 2.54, 9.01], [7.8, 8.28, 10.71], [4.87, 1.33, 5.42], [4.28, 9.59, 8.17], [10.29, 4.67, 2.35], [7.85, 4.34, 1.77], [4.04, 5.18, 1.22], [5.05, 6.59, 9.92], [3.53, 7.75, 4.91], [6.92, 1.38, 3.66], [8.42, 7.92, 4.76], [8.82, 8.78, 8.65], [8.05, 6.26, 7.0], [9.32, 2.09, 2.21], [4.87, 9.33, 3.23], [8.65, 3.91, 4.14], [1.38, 4.55, 7.92], [5.27, 3.53, 4.12], [10.67, 6.12, 7.01], [3.21, 7.33, 2.37], [3.6, 3.56, 6.7], [2.18, 6.4, 6.69], [7.2, 1.49, 9.09], [6.57, 6.1, 4.72], [10.79, 9.89, 7.84], [8.13, 10.51, 2.58], [10.7, 8.45, 2.56], [8.32, 0.66, 0.15], [2.27, 0.56, 10.43], [2.31, 0.29, 8.08], [6.07, 6.9, 1.51], [8.05, 2.98, 10.7], [2.18, 8.95, 9.14], [7.32, 10.16, 4.8], [6.79, 8.4, 6.33], [0.76, 3.46, 0.77], [8.98, 9.59, 6.42], [10.16, 8.59, 10.67], [1.47, 5.61, 1.58], [9.46, 1.71, 5.2], [2.47, 9.13, 6.74], [2.2, 9.51, 3.51], [0.98, 1.97, 3.78], [2.94, 4.98, 3.71], [9.3, 5.11, 9.09], [6.5, 0.19, 7.31], [3.8, 4.83, 9.0], [0.83, 7.97, 5.03], [6.28, 4.58, 0.03], [4.33, 0.9, 9.23], [5.69, 0.9, 1.2], [3.59, 1.71, 2.33], [7.08, 2.73, 5.89], [5.12, 6.28, 7.57], [6.18, 10.17, 9.51]], "Si": [[0.09, 9.17, 1.12], [2.55, 9.74, 10.49], [8.64, 3.05, 5.54], [0.66, 9.09, 3.87], [5.34, 5.86, 0.56], [7.4, 7.0, 5.71], [3.53, 8.51, 3.4], [0.66, 0.53, 7.73], [2.92, 5.72, 2.3], [2.88, 3.84, 8.1], [9.02, 0.63, 1.6], [2.2, 7.82, 5.88], [0.12, 1.12, 4.82], [5.98, 2.25, 4.7], [9.08, 3.64, 2.61], [9.29, 5.35, 7.54]]}}, "density": {"method": "The volume that VASP's r²SCAN+rVV10 gave after the learned potential's quench.", "known_error": "It was 4% from the measured density (root mean square) in 45 oxide glasses and dense films.", "g_per_cm3": 2.56}, "thermal_conductivity": {"method": "Calculated by the harmonic theory of Allen and Feldman, in r²SCAN+rVV10 without spin, by our plane-wave PAW DFT code. That relaxed the cell's atoms again at its volume, to 0.003 eV/Å, and found its force constants by perturbation theory, at 500 eV and Γ. They were interpolated to 4×4×4 wavevectors, with the long-ranged forces of the Born charges. A mode's diffusivity sums its couplings to the others by the heat flux, and we gave that sum's delta function a Gaussian's standard deviation of 1.5 meV, which is four spacings of the lower half of the modes. The modes have Bose–Einstein statistics, and the structure is frozen at every temperature. Anharmonicity, the long free paths of sound waves, any electrons' heat and a film's interfaces are left out.", "known_error": "It usually reads low, and it failed its check on films. For about 55 bulk oxide glasses at room temperature, it gave a median 0.8 of the measured value, and 0.65 to 1.1 for eight in ten. About a quarter of those were measured as diffusivities, which we multiplied by our own heat capacities. For 19 oxide and nitride films the median was 0.8 too, but that range was 0.5 to 1.6, and it predicted the changes between one laboratory's films no better than assuming none. In–Zn and In–Ga–Zn oxides read 0.45 to 0.75, and no oxide of Hf or Zr could be checked. Other temperatures are nearly unchecked, and the cold values can be much lower still, as Si₃N₄'s was at 100 K.", "at_300_k_w_per_m_k": 0.739, "along_x_y_and_z_at_300_k_w_per_m_k": [0.744, 0.708, 0.764], "by_temperature_w_per_m_k": {"100 K": 0.395, "150 K": 0.53, "200 K": 0.622, "250 K": 0.688, "300 K": 0.739, "400 K": 0.81, "500 K": 0.855, "600 K": 0.886}}, "dielectric_response": {"method": "Perturbation theory in r²SCAN+rVV10 by our DFT code, on a shifted 2×2×2 mesh, with the ions' part from the harmonic modes at Γ. One soft mode can dominate that part in a cell.", "known_error": "These weren't themselves checked against measurements. In 356 oxide cells both constants were a median 2% above those of a method in VASP, whose static constant erred by about 25% against measured oxides. That one was 1.6 to 1.8 times too high for five of nine films with much La or Zr, and only 0.4 to 0.6 of the four highest measured constants, those of Nb₂O₅, SrTa₂O₆, LaLuO₃ and a bismuth borate.", "electronic_dielectric_constant": 2.5, "static_dielectric_constant": 6.32, "mean_born_charges_e": {"B": 2.23, "Ca": 2.36, "O": -1.66, "Si": 3.17}}, "notes_on_the_results": {"caution": ["In this cell, as last relaxed in r²SCAN+rVV10 by our DFT code, boron has only two neighbours within 2 Å at 1 of 14 sites. The learned potential's fast quench often leaves such atoms, which a real glass needn't have. In r²SCAN+rVV10, cells with them typically have a harmonic mode at 1,800 to 2,100 cm⁻¹, which cells without them lack."]}, "run_times": ["r²SCAN+rVV10 relaxation, perturbation theory with a field and Allen–Feldman sums in our DFT code (101 atoms): 401 s on 16 vCPUs (AMD EPYC)."]}